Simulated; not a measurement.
{"material": "amorphous SiO₂/largely crystalline HfO₂ with an oxide layer of 50% B and 50% Ba, at 10.9×10¹⁴ cations/cm²", "family": "thinner and thicker dipole layers between amorphous silica and largely crystalline hafnia", "design": {"dopant": "B", "codopant": "Ba", "share": 50, "cations": 12}, "added_cations_1e14_per_cm2": {"B": 5.44, "Ba": 5.44}, "method": "Learned potentials made this structure. NEP89 quenched the two films, and PET-MAD relaxed them, and then, with every mass set to 25 u, melted the middle of the stack at 5000 K, held it at 3200 K for 4.5 ps, cooled it to 1400 K in 9 ps and then to 100 K, and relaxed it. r²SCAN at 500 eV (PAW, Γ point, dipole correction) then relaxed it for up to 12 steps, towards 0.12 eV/Å. Atoms tagged 0 stayed where the potentials put them, and those tagged 2 moved as one body. The undoped stacks' and crystalline oxides' values were calculated beforehand in the DFT code, with the same PAW files. A threshold shift is the vacuum step of a blank, which is the same stack with a layer of HfO₂, less this stack's. The blank's layer has as many cations as this one. What HSE06 adds to the blank is taken from a blank with eight. No cell was tested for whether bonds still join the silica to the hafnia.", "check_against_measurements": "At this dose the method failed its check. With La, Al and Y, mean shifts from the blank were 0.37 V off, where predicting no shift gives 0.29, though the three came out in the measured order. From the stack with no layer, which wasn't the check's zero, they were 0.20 V off. The measured values were interpolated or scaled from other doses, and the other elements and quantities are unchecked at this one. No measured shift was compared for B. No measured shift was compared for Ba.", "limits": "There is no silicon channel, gate metal or fixed charge, and the layer was put at the interface by hand. The potentials have no explicit long-range electrostatics. PET-MAD's energies favour large dipoles more than r²SCAN's do, so it probably exaggerates differences between layers. The slab's free faces can set its gap. The melt's height is fixed by an assumed volume for each oxide, which the added thickness mostly repeats.", "note": "This is one small glass. Its step scatters from glass to glass by 0.6 to 1.2 V, depending on the layer, so only the mean of many is a prediction. A state's shares are as the DFT code divides it among the atoms, and another division would give other shares.", "zero_of_the_shifts": "The blank only adds HfO₂ to HfO₂, which should shift nothing, yet its vacuum step lies 0.41 ± 0.05 V from that of the stack with no layer, for an unknown cause. So the zero of these shifts is unsure by about that much, and those from the blank were mostly more negative than the measured ones.", "threshold_shift_of_all_cells_V": {"mean": -1.171, "standard_error": 0.091, "cells": 126, "mean_from_the_stack_with_no_layer": -0.758}, "r2SCAN": {"vacuum_step_hafnia_less_silica_eV": 1.299, "slab_gap_eV": 3.223, "highest_filled_state_shares": {"O": 0.95, "Si": 0.0, "Hf": 0.05, "Ba": 0.0, "B": 0.0}, "lowest_empty_state_shares": {"O": 0.69, "Si": 0.25, "Hf": 0.0, "Ba": 0.06, "B": 0.0}, "threshold_shift_V": -1.86, "largest_force_left_eV_per_angstrom": 0.118, "dopants": {"B": {"effective_coordination_number": 2.74, "oxygen_bond_angstrom": 1.353, "share_of_its_oxygens_on_Si": 0.12, "share_of_its_oxygens_on_Hf": 0.5}, "Ba": {"effective_coordination_number": 5.73, "oxygen_bond_angstrom": 2.723, "share_of_its_oxygens_on_Si": 0.4, "share_of_its_oxygens_on_Hf": 0.4}}, "Si_O_Si_bridges": 44, "oxygens_on_one_Si": 8, "O_O_bonds": 0}, "structure_from_the_learned_potentials": {"cell_angstrom": [10.5, 10.5, 31.0], "elements": "O O Si Si Si O O O Si O O Si O O Si O Si O Si Si O O O O O Si O Si O O O O Si O Si Si O O Si O O O O Si O O O O O O Si O O Si O O O O O O Si O Si O Si Si O O O Si Si O O O O O O O Hf O O Hf O Hf O Hf Hf O Hf O Hf Hf O O Hf O O O Hf O O O O O O Hf O O Hf O O Hf O O Hf O Hf O Hf O Hf Hf Hf O Hf O Hf O O O Hf O O O O O O O O O Hf O O Hf Ba O O B O O B O Ba B O O O B O O Ba O Ba B B O O O Ba Ba O", "tags": "111000111001100110111010000111100000001000100111101011110011111010111000221111211121221112211211222122211221112111112111122122111212121122111112111111111111111111111111111", "positions_angstrom": [[6.241, 8.762, 10.522], [10.25, 1.124, 9.893], [1.19, 6.656, 11.325], [5.177, 0.056, 7.084], [10.236, 8.836, 7.469], [8.065, 0.122, 8.783], [1.512, 2.247, 13.371], [1.568, 9.937, 10.286], [5.488, 2.388, 11.808], [1.141, 4.42, 7.863], [4.697, 5.555, 5.903], [2.524, 1.631, 12.34], [6.575, 2.63, 13.018], [2.021, 5.082, 5.498], [1.091, 3.98, 6.297], [3.991, 9.672, 10.699], [5.983, 7.351, 11.347], [6.965, 6.523, 7.046], [9.284, 10.279, 9.786], [4.871, 4.789, 9.749], [1.262, 6.404, 9.696], [5.476, 10.496, 8.646], [8.309, 6.982, 9.444], [4.266, 1.364, 6.684], [8.49, 2.088, 7.054], [3.159, 6.142, 6.029], [2.283, 10.496, 5.713], [5.437, 10.128, 10.198], [1.499, 5.377, 12.174], [2.115, 1.919, 10.768], [5.35, 6.208, 10.404], [9.384, 10.019, 6.673], [2.674, 8.983, 6.227], [4.204, 9.258, 6.804], [2.622, 1.268, 6.697], [8.585, 3.684, 6.71], [8.774, 4.814, 7.89], [2.877, 6.382, 7.616], [1.404, 0.922, 9.702], [6.706, 0.15, 6.477], [2.934, 7.616, 5.345], [1.292, 8.655, 7.058], [2.17, 7.912, 11.767], [8.154, 0.487, 7.205], [1.854, 2.555, 6.118], [8.774, 9.347, 11.032], [3.26, 4.702, 9.538], [7.528, 7.101, 11.844], [5.407, 3.528, 10.665], [9.471, 7.399, 7.277], [8.371, 1.778, 16.719], [7.084, 4.106, 6.119], [7.4, 1.791, 15.39], [6.813, 3.184, 14.607], [5.911, 0.906, 11.146], [8.922, 5.573, 16.748], [10.009, 3.853, 5.864], [5.543, 4.683, 8.266], [4.663, 5.465, 13.128], [10.103, 7.09, 11.49], [8.727, 7.655, 10.879], [9.142, 0.334, 16.763], [2.583, 9.405, 11.389], [2.164, 1.002, 8.256], [9.379, 4.446, 15.744], [2.068, 5.464, 8.679], [5.611, 3.765, 15.397], [2.526, 10.47, 12.638], [4.052, 2.167, 12.543], [8.352, 6.4, 7.909], [6.032, 5.204, 6.793], [10.206, 9.215, 9.05], [9.314, 3.269, 24.011], [1.809, 10.129, 23.392], [1.926, 1.707, 21.909], [10.144, 6.404, 19.901], [7.042, 2.524, 20.645], [4.722, 6.632, 20.138], [3.251, 8.53, 23.84], [3.717, 1.112, 16.244], [2.204, 6.946, 19.652], [8.723, 5.145, 20.319], [9.893, 8.613, 25.655], [5.832, 3.591, 22.45], [1.839, 1.534, 25.317], [3.02, 1.493, 23.654], [5.013, 10.409, 17.308], [4.976, 5.625, 22.751], [5.995, 3.281, 19.018], [4.068, 3.311, 23.806], [8.626, 1.35, 23.806], [0.632, 0.03, 21.525], [2.892, 7.999, 21.956], [6.75, 4.686, 24.551], [5.833, 10.394, 22.765], [5.003, 1.354, 18.856], [9.705, 6.963, 23.769], [7.152, 7.676, 25.582], [5.876, 6.55, 24.63], [2.485, 1.484, 18.281], [9.82, 10.104, 23.515], [1.444, 3.485, 23.517], [1.92, 8.581, 25.47], [6.75, 1.927, 23.199], [4.671, 3.631, 20.639], [0.566, 6.856, 25.23], [1.663, 6.745, 23.532], [4.536, 1.314, 21.936], [5.962, 7.292, 21.636], [2.254, 5.04, 21.625], [1.832, 4.96, 25.54], [3.435, 1.549, 20.241], [7.518, 4.706, 21.939], [8.182, 10.045, 19.98], [8.657, 1.489, 20.022], [7.546, 9.14, 22.047], [8.659, 5.173, 23.772], [7.26, 4.844, 19.016], [0.832, 3.486, 21.559], [9.535, 2.952, 16.627], [0.98, 6.859, 21.412], [2.963, 5.106, 23.831], [0.451, 3.318, 25.211], [4.312, 8.925, 18.26], [8.322, 8.472, 24.177], [9.835, 1.353, 25.499], [3.559, 8.476, 20.071], [10.103, 5.057, 22.07], [4.56, 4.474, 18.213], [7.319, 10.266, 24.174], [3.281, 5.083, 19.599], [9.856, 5.144, 25.552], [7.533, 7.64, 20.254], [5.336, 8.321, 23.393], [7.364, 6.861, 23.171], [5.203, 9.184, 21.067], [3.881, 6.696, 24.892], [4.247, 10.454, 24.078], [2.521, 10.243, 20.383], [0.23, 8.674, 21.26], [0.913, 2.917, 18.281], [9.581, 1.573, 21.921], [1.709, 4.684, 18.078], [0.627, 10.203, 25.104], [0.504, 7.056, 17.412], [7.566, 7.768, 14.825], [0.145, 1.09, 19.662], [3.684, 8.321, 15.38], [4.732, 9.231, 15.527], [2.448, 8.515, 15.848], [4.597, 6.703, 13.511], [7.654, 2.043, 18.146], [3.05, 4.336, 14.799], [2.704, 1.661, 16.936], [8.22, 4.055, 14.572], [0.229, 4.699, 14.952], [9.866, 3.504, 19.816], [8.81, 8.002, 14.807], [9.988, 8.409, 14.643], [4.003, 7.102, 14.721], [6.686, 6.797, 17.373], [1.654, 2.342, 16.373], [1.09, 10.458, 15.042], [8.306, 9.694, 17.115], [7.833, 8.93, 20.698], [6.938, 9.974, 16.99], [2.14, 3.2, 19.969], [8.815, 8.52, 17.375], [6.475, 9.878, 13.856], [10.144, 3.894, 12.588], [5.125, 7.773, 12.677]]}, "structure_after_r2SCAN": {"cell_angstrom": [10.5, 10.5, 31.0], "elements": "O O Si Si Si O O O Si O O Si O O Si O Si O Si Si O O O O O Si O Si O O O O Si O Si Si O O Si O O O O Si O O O O O O Si O O Si O O O O O O Si O Si O Si Si O O O Si Si O O O O O O O Hf O O Hf O Hf O Hf Hf O Hf O Hf Hf O O Hf O O O Hf O O O O O O Hf O O Hf O O Hf O O Hf O Hf O Hf O Hf Hf Hf O Hf O Hf O O O Hf O O O O O O O O O Hf O O Hf Ba O O B O O B O Ba B O O O B O O Ba O Ba B B O O O Ba Ba O", "tags": "111000111001100110111010000111100000001000100111101011110011111010111000221111211121221112211211222122211221112111112111122122111212121122111112111111111111111111111111111", "positions_angstrom": [[6.218, 8.747, 10.523], [10.239, 1.12, 9.881], [1.14, 6.625, 11.31], [5.177, 0.056, 7.084], [10.236, 8.836, 7.469], [8.065, 0.122, 8.783], [1.371, 2.174, 13.29], [1.528, 9.93, 10.285], [5.384, 2.37, 11.755], [1.141, 4.42, 7.863], [4.697, 5.555, 5.903], [2.466, 1.603, 12.326], [6.515, 2.663, 12.875], [2.021, 5.082, 5.498], [1.091, 3.98, 6.297], [3.928, 9.565, 10.597], [5.939, 7.327, 11.342], [6.965, 6.523, 7.046], [9.279, 10.271, 9.786], [4.846, 4.777, 9.738], [1.243, 6.409, 9.671], [5.476, 10.496, 8.646], [8.281, 6.977, 9.434], [4.266, 1.364, 6.684], [8.49, 2.088, 7.054], [3.159, 6.142, 6.029], [2.283, 10.496, 5.713], [5.378, 10.086, 10.188], [1.422, 5.325, 12.127], [2.13, 1.899, 10.736], [5.352, 6.193, 10.358], [9.384, 10.019, 6.673], [2.674, 8.983, 6.227], [4.204, 9.258, 6.804], [2.622, 1.268, 6.697], [8.585, 3.684, 6.71], [8.774, 4.814, 7.89], [2.877, 6.382, 7.616], [1.393, 0.912, 9.699], [6.706, 0.15, 6.477], [2.934, 7.616, 5.345], [1.292, 8.655, 7.058], [2.104, 7.886, 11.761], [8.154, 0.487, 7.205], [1.854, 2.555, 6.118], [8.761, 9.344, 11.025], [3.241, 4.693, 9.524], [7.486, 7.083, 11.828], [5.347, 3.472, 10.578], [9.471, 7.399, 7.277], [8.14, 1.725, 16.557], [7.084, 4.106, 6.119], [7.262, 1.76, 15.176], [6.674, 3.178, 14.465], [5.786, 0.871, 11.131], [8.685, 5.541, 16.634], [10.009, 3.853, 5.864], [5.543, 4.683, 8.266], [4.533, 5.382, 13.003], [10.063, 7.078, 11.453], [8.685, 7.651, 10.879], [8.89, 0.271, 16.577], [2.549, 9.362, 11.367], [2.164, 1.002, 8.256], [9.184, 4.418, 15.653], [2.068, 5.464, 8.679], [5.449, 3.691, 15.262], [2.537, 10.44, 12.603], [3.976, 2.174, 12.538], [8.352, 6.4, 7.909], [6.032, 5.204, 6.793], [10.206, 9.215, 9.05], [9.004, 3.1, 23.822], [1.498, 9.961, 23.203], [1.618, 1.54, 21.72], [9.808, 6.243, 19.742], [6.759, 2.392, 20.453], [4.412, 6.474, 19.942], [2.94, 8.361, 23.652], [3.472, 1.002, 16.077], [1.892, 6.794, 19.475], [8.416, 4.949, 20.14], [9.582, 8.444, 25.467], [5.52, 3.428, 22.279], [1.528, 1.366, 25.128], [2.709, 1.324, 23.465], [4.739, 10.296, 17.19], [4.665, 5.465, 22.566], [5.688, 3.154, 18.841], [3.758, 3.143, 23.618], [8.315, 1.182, 23.618], [0.332, -0.141, 21.343], [2.586, 7.832, 21.77], [6.439, 4.517, 24.363], [5.526, 10.23, 22.588], [4.726, 1.21, 18.7], [9.395, 6.794, 23.581], [6.841, 7.508, 25.393], [5.566, 6.381, 24.442], [2.213, 1.302, 18.102], [9.509, 9.936, 23.327], [1.133, 3.316, 23.329], [1.609, 8.412, 25.282], [6.445, 1.759, 23.007], [4.375, 3.501, 20.45], [0.255, 6.687, 25.042], [1.352, 6.576, 23.343], [4.233, 1.167, 21.754], [5.651, 7.124, 21.458], [1.941, 4.88, 21.424], [1.521, 4.792, 25.351], [3.128, 1.378, 20.069], [7.198, 4.556, 21.75], [7.851, 9.916, 19.776], [8.364, 1.348, 19.84], [7.23, 9.0, 21.841], [8.348, 5.004, 23.583], [6.954, 4.708, 18.824], [0.531, 3.319, 21.381], [9.294, 2.91, 16.512], [0.66, 6.689, 21.241], [2.652, 4.937, 23.643], [0.14, 3.149, 25.023], [4.051, 8.786, 18.096], [8.011, 8.304, 23.988], [9.524, 1.184, 25.31], [3.25, 8.314, 19.9], [9.792, 4.874, 21.891], [4.225, 4.293, 18.006], [7.008, 10.098, 23.986], [2.981, 4.929, 19.426], [9.545, 4.975, 25.363], [7.187, 7.518, 20.036], [5.025, 8.152, 23.205], [7.055, 6.704, 22.979], [4.883, 9.019, 20.887], [3.57, 6.528, 24.703], [3.936, 10.285, 23.89], [2.21, 10.076, 20.199], [-0.069, 8.507, 21.078], [0.628, 2.755, 18.118], [9.279, 1.406, 21.725], [1.41, 4.531, 17.911], [0.316, 10.034, 24.916], [0.243, 6.981, 17.325], [7.294, 7.661, 14.728], [-0.158, 0.931, 19.446], [3.411, 8.206, 15.228], [4.451, 9.109, 15.388], [2.172, 8.389, 15.694], [4.424, 6.612, 13.401], [7.363, 1.945, 17.948], [2.901, 4.279, 14.828], [2.434, 1.515, 16.766], [8.058, 4.07, 14.447], [0.055, 4.654, 14.889], [9.58, 3.34, 19.626], [8.542, 7.87, 14.705], [9.724, 8.247, 14.494], [3.732, 6.995, 14.558], [6.439, 6.778, 17.339], [1.376, 2.181, 16.202], [0.813, 10.325, 14.907], [8.039, 9.641, 16.927], [7.495, 8.8, 20.491], [6.67, 9.922, 16.766], [1.851, 3.026, 19.794], [8.55, 8.474, 17.191], [6.256, 9.854, 13.894], [10.033, 3.876, 12.562], [5.016, 7.707, 12.625]]}, "run_times": ["melt and quench of 2 cells with the learned potential PET-MAD, 64 runs (171 atoms): 2,115 to 7,243 s each on 4 vCPUs (AMD EPYC, Intel Xeon).", "r²SCAN relaxation, 126 runs (171 atoms): 145 to 894 s each on 16 vCPUs (AMD EPYC, Intel Xeon).", "HSE06 single point, 4 runs (171 atoms): 556 to 896 s each on 16 vCPUs (AMD EPYC, Intel Xeon)."]}